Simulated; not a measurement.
{"reaction": "CoCp(CO)(py) → CoCp(py) + CO", "what": "Loss of CO from carbonyl(cyclopentadienyl)(pyridine)cobalt as a neutral molecule, in the gas", "ligands": {"Cp": "cyclopentadienyl", "CO": "carbonyl", "py": "pyridine"}, "about": "Each species is calculated as one uncharged molecule in vacuum, in its lowest form found, whatever its form in a real solid, liquid or vapour. Molecules are chosen to fill series, and some have never been made.", "series": ["Loss of CO from MCp(CO)(py) as a neutral molecule, in the gas", "Loss of CO from CoCp(CO)Z (Z neutral) as a neutral molecule, in the gas"], "method": {"program": "The DFT code, in Gaussian basis sets, with all electrons and scalar relativity (X2C).", "structures": "Shapes, conformers and spins were searched with the learned potential OrbMol-v2. The lowest few of each spin were then relaxed in PBE0-D3(BJ), which also gave the harmonic vibrations. That used x2c-TZVPPall on C and H, and the energies' basis on other atoms.", "energies": "Single points on those structures, each with a search for lower electronic states, in x2c-TZVPPall (quadruple zeta from K on) with added diffuse functions, and with no counterpoise correction. Open shells are unrestricted, and so is a singlet where that lowers it. Each species has the spin that is lowest in ωB97M-V, which is the main method. ωB97M(2) is a double hybrid. Its second-order term can fail badly for a partly filled d shell, above all in the first row.", "thermal_terms": "An ideal gas at 1 bar, of rigid rotors with PBE0-D3(BJ)'s unscaled harmonic vibrations. The entropy of modes under about 100 cm⁻¹ is damped by Grimme's formula. Only one conformer counts, so entropies and free energies of floppy molecules are rough. All the methods share these terms, and the spin–orbit shift.", "charges_and_bond_orders": "Intrinsic charges and spin populations come from the DFT code's own form of intrinsic atomic orbitals, and bond orders are Wiberg–Mayer indices in similar orbitals.", "spin_orbit_coupling": "Only degenerate radicals' first-order lowering is counted, from their PBE0 orbitals, or for a free atom from the DFT code's built-in PBE atom."}, "check_against_measurements": "On 25 measured binding enthalpies of neutral ligands (mostly CO on transition metals, and amines and ethers on group 13), ωB97M-V is off by a mean of 13 kJ/mol (12%), and misses the marks that were set beforehand. Its changes between like molecules are 52% off, and 23 of the 27 clear ones have the right sign. The other methods' mean errors are PBE0-D3(BJ) 14% (a miss), r²SCAN-D4 17% (a miss), ωB97M(2) 27% (a miss), CCSD(T) 9.9% on 18. CCSD(T)'s leaves out 2 cases with a free Cu atom or opposed spins, withheld by a rule made after this check showed that such values can be far off.", "check_of_the_search": "Of 139 random reactions that were searched again, with 2.5 times the effort and other random starts, 0 of 263 species and 2 of 32 saddles came out over 4 kJ/mol lower. The largest fall in a barrier was 41 kJ/mol (13%). The reaction enthalpies moved by a mean of 0.1 kJ/mol (0.04%). That leaves out 1 whose repeat hadn't ended.", "doubts": ["Some of these results are doubtful; see the notes after them."], "products_less_reactants": {"enthalpy_at_298_K_kJ_per_mol": {"ωB97M-V": 99.6, "PBE0-D3(BJ)": 118.1, "r²SCAN-D4": 137.9, "ωB97M(2)": 123.1}, "agreement": "The 4 values agree on its sign. They span 38 kJ/mol, or 38% of ωB97M-V's.", "no_value": {"CCSD(T)": "A run failed, or lacked memory."}, "its_parts_kJ_per_mol": {"ωB97M-V electronic energy": 106.2, "spin–orbit shift": 0.0, "PBE0-D3(BJ) zero-point energy": -8.1, "heating to 298 K": 1.6}, "PBE0-D3(BJ)_entropy_at_298_K_J_per_mol_K": 138, "ωB97M-V_Gibbs_energy_at_1_bar_kJ_per_mol": {"298 K": 58, "500 K": 29, "700 K": 0}, "D3(BJ)_dispersion's_part_of_PBE0's_value_kJ_per_mol": 10.2}, "the_broken_bond_in_PBE0-D3(BJ)": {"ligand": "CO", "distances_Å": {"Co–C": 1.787}, "bond_order": 0.95, "relaxed_force_constant_N_per_m": 258, "ligand's_intrinsic_charge_e": -0.25, "ligand's_Bader_charge_e": -0.3, "electronic_energy_to_part_the_unrelaxed_fragments_kJ_per_mol": 173, "their_relaxation_afterwards_kJ_per_mol": {"the rest": -45, "the ligand": -3}}, "ceilings_on_the_rate": {"method": "A rough ceiling, as no path was searched: the equilibrium constant, times the rate at which the two products would rejoin if every collision of hard spheres 5 Å across did so, and at most kT/h. A barrier to rejoining, a change of spin or the need to line up makes the real rate lower, perhaps by powers of ten. It's the forward rate alone, in the high-pressure limit, so a small molecule at a reactor's pressure can be far slower, and a surface far faster. The rates aren't checked against measurements, and an error of 10 kJ/mol changes one 8-fold at 300 °C. The methods share their entropies, whose error can be tenfold too, and isn't in the spread.", "200 °C": {"log10_of_the_rate_per_s": {"ωB97M-V": 6.3, "PBE0-D3(BJ)": 4.2, "r²SCAN-D4": 2.0, "ωB97M(2)": 3.7}, "spread_across_methods_in_powers_of_ten": 4.2, "in_ωB97M-V": {"set_by": "the products' parting", "ΔH_kJ_per_mol": 98, "log10_of_the_prefactor_of_exp(−ΔH/RT)_per_s": 17.1}}, "300 °C": {"log10_of_the_rate_per_s": {"ωB97M-V": 8.2, "PBE0-D3(BJ)": 6.5, "r²SCAN-D4": 4.7, "ωB97M(2)": 6.0}, "spread_across_methods_in_powers_of_ten": 3.5, "in_ωB97M-V": {"set_by": "the products' parting", "ΔH_kJ_per_mol": 97, "log10_of_the_prefactor_of_exp(−ΔH/RT)_per_s": 17.1}}, "400 °C": {"log10_of_the_rate_per_s": {"ωB97M-V": 9.5, "PBE0-D3(BJ)": 8.1, "r²SCAN-D4": 6.5, "ωB97M(2)": 7.7}, "spread_across_methods_in_powers_of_ten": 3.0, "in_ωB97M-V": {"set_by": "the products' parting", "ΔH_kJ_per_mol": 96, "log10_of_the_prefactor_of_exp(−ΔH/RT)_per_s": 17.0}}}, "species": [{"species": "CoCp(CO)(py)", "name": "carbonyl(cyclopentadienyl)(pyridine)cobalt", "formula": "C11H10CoNO", "spin": "triplet", "⟨S²⟩_in_ωB97M-V": 2.054, "spins_tried": ["singlet", "triplet"], "electronic_energies_of_other_low_spins_over_this_one_kJ_per_mol": {"singlet": {"ωB97M-V": 5.1, "PBE0-D3(BJ)": 2.6, "r²SCAN-D4": -37.1, "ωB97M(2)": -134.0}}, "starts_relaxed": {"by the learned potential": 66, "by DFT, until clearly higher": 3}, "in_PBE0-D3(BJ)": {"bonds_to_the_centre": [{"ligand": "Cp", "count": 1, "binds": "by 5 of its 5 possible donor atoms", "distances_Å": {"Co–C": [2.196, 2.197, 2.23, 2.264, 2.264]}, "sum_of_those_bonds'_orders": 0.72, "ligand's_intrinsic_charge_e": -0.7}, {"ligand": "CO", "count": 1, "distances_Å": {"Co–C": 1.787}, "bond_order": 0.95, "relaxed_force_constant_N_per_m": 258, "ligand's_intrinsic_charge_e": -0.25}, {"ligand": "py", "count": 1, "distances_Å": {"Co–N": 2.159}, "bond_order": 0.23, "relaxed_force_constant_N_per_m": 59, "ligand's_intrinsic_charge_e": 0.1}], "angles_degrees": {"C–Co–Cp": [127], "C–Co–N": [102], "Cp–Co–N": [128]}, "centre's_charge_e": {"intrinsic": 0.86, "Bader": 0.79}, "centre's_intrinsic_spin_population": 1.92, "dipole_moment_D": 6.23, "highest_filled_level_eV": -4.78, "orbital_gap_eV": 2.99, "zero_point_energy_kJ_per_mol": 477.9, "entropy_at_298_K_J_per_mol_K": 499, "strongest_harmonic_infrared_bands_[cm⁻¹,km/mol]": [[719, 48], [779, 53], [789, 119], [1031, 43], [2067, 992]], "atoms_Å": "Co 0.000 0.000 0.000; C 0.525 -2.107 0.324; C -0.771 -2.042 -0.259; C -1.634 -1.417 0.669; C -0.872 -1.054 1.804; C 0.458 -1.490 1.594; H 1.390 -2.580 -0.118; H -1.055 -2.444 -1.219; H -2.682 -1.210 0.516; H -1.242 -0.550 2.683; H 1.273 -1.375 2.294; C -1.071 1.398 -0.303; O -1.892 2.191 -0.415; C 3.070 0.186 0.048; C 4.340 0.706 -0.124; C 4.472 1.985 -0.638; C 3.326 2.692 -0.959; C 2.096 2.094 -0.750; N 1.962 0.863 -0.256; H 2.920 -0.809 0.445; H 5.205 0.113 0.142; H 5.452 2.423 -0.787; H 3.375 3.694 -1.362; H 1.174 2.615 -0.980"}}, {"species": "CoCp(py)", "name": "(cyclopentadienyl)(pyridine)cobalt", "formula": "C10H10CoN", "spin": "triplet", "⟨S²⟩_in_ωB97M-V": 2.022, "spins_tried": ["singlet", "triplet"], "electronic_energies_of_other_low_spins_over_this_one_kJ_per_mol": {"broken-symmetry singlet (a mixture of spins, with ⟨S²⟩ = 1.00 in ωB97M-V)": {"ωB97M-V": 55.4, "PBE0-D3(BJ)": 52.6, "r²SCAN-D4": 49.7, "ωB97M(2)": 33.7}}, "starts_relaxed": {"by the learned potential": 54, "by DFT, until clearly higher": 3}, "in_PBE0-D3(BJ)": {"bonds_to_the_centre": [{"ligand": "Cp", "count": 1, "binds": "by 5 of its 5 possible donor atoms", "distances_Å": {"Co–C": [2.092, 2.126, 2.127, 2.197, 2.198]}, "sum_of_those_bonds'_orders": 0.96, "ligand's_intrinsic_charge_e": -0.8}, {"ligand": "py", "count": 1, "distances_Å": {"Co–N": 1.926}, "bond_order": 0.43, "relaxed_force_constant_N_per_m": 155, "ligand's_intrinsic_charge_e": 0.05}], "angles_degrees": {"Cp–Co–N": [147]}, "centre's_charge_e": {"intrinsic": 0.75, "Bader": 0.64}, "centre's_intrinsic_spin_population": 1.92, "dipole_moment_D": 5.68, "highest_filled_level_eV": -4.39, "orbital_gap_eV": 2.69, "zero_point_energy_kJ_per_mol": 456.5, "entropy_at_298_K_J_per_mol_K": 440, "strongest_harmonic_infrared_bands_[cm⁻¹,km/mol]": [[647, 57], [770, 52], [1041, 126], [1518, 64], [1655, 122]], "atoms_Å": "Co 0.000 0.000 0.000; C -1.853 -0.921 0.739; C -0.929 -0.828 1.811; C -0.583 0.534 1.975; C -1.297 1.296 1.006; C -2.077 0.384 0.239; H -2.314 -1.825 0.369; H -0.557 -1.649 2.407; H 0.088 0.930 2.723; H -1.296 2.371 0.912; H -2.746 0.646 -0.567; C 1.231 -2.454 -0.799; C 2.096 -3.294 -1.465; C 3.028 -2.756 -2.344; C 3.046 -1.383 -2.513; C 2.145 -0.605 -1.810; N 1.240 -1.119 -0.959; H 0.491 -2.832 -0.106; H 2.037 -4.361 -1.293; H 3.720 -3.392 -2.880; H 3.749 -0.906 -3.183; H 2.136 0.471 -1.923"}}, {"species": "CO", "name": "carbon monoxide", "formula": "CO", "smiles": "[C-]#[O+]", "spin": "singlet"}], "notes_on_the_results": {"doubts": ["The methods disagree on the spin of CoCp(CO)(py): the singlet is lower in r²SCAN-D4 and ωB97M(2). Every value is for the triplet."]}, "run_times": ["search over shapes, conformers and spins, with the learned potential OrbMol-v2, 3 runs (2 to 24 atoms): 11 to 387 s each on 4 vCPUs (AMD EPYC, Intel Xeon).", "PBE0-D3(BJ) relaxations and vibrations, in the DFT code (24 atoms): 2,036 s on 16 vCPUs (AMD EPYC).", "single points in four functionals, with PBE0's charges and bond orders, in the DFT code, 2 runs (24 atoms): 443 to 872 s each on 16 vCPUs (AMD EPYC).", "PBE0-D3(BJ) relaxations and vibrations, in the DFT code (22 atoms): 2,294 s on 8 vCPUs (AMD EPYC).", "single points in four functionals, with PBE0's charges and bond orders, in the DFT code, 2 runs (22 atoms): 1,031 to 1,260 s each on 8 vCPUs (AMD EPYC).", "PBE0-D3(BJ) relaxations and vibrations, in the DFT code (2 atoms): 6 s on 4 vCPUs (AMD EPYC).", "single points in four functionals, with PBE0's charges and bond orders, in the DFT code (2 atoms): 9 s on 4 vCPUs (AMD EPYC).", "CCSD(T), not tried on CPUs once it had given no value on a GPU: 1 s on 4 vCPUs (AMD EPYC).", "CCSD(T) in a triple-zeta basis, and MP2 in a quadruple-zeta one, in the DFT code (22 atoms): 832 s on one H200.", "CCSD(T) in a triple-zeta basis, and MP2 in a quadruple-zeta one, in the DFT code (2 atoms): 3 s on 4 vCPUs (AMD EPYC).", "PBE0-D3(BJ) single points of the two unrelaxed fragments, in the DFT code (22 atoms): 35 s on 8 vCPUs (AMD EPYC)."]}